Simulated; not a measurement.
{"material": "amorphous Al₀.₆Sc₀.₄O₀.₉₁N₀.₃₉ on monolayer WSe₂", "family": "amorphous insulators on monolayer channels", "design": {"channel": "WSe2", "host": "Al", "guest": "Sc", "share": 0.4, "nitrogen": 0.3}, "what": "one periodic stack of amorphous Al₀.₆Sc₀.₄O₀.₉₁N₀.₃₉ and monolayer WSe₂, with two interfaces", "formula": "Al36Sc24W12H8N24O58Se24", "method": "A stack is periodic, with one perfect trigonal prismatic sheet of 12 formula units between the two faces of a film of the insulator. The film was melted and quenched alone by the learned potential PET-MAD, with every mass set to 25 u, and four hydrogens on each face, which extra anions balance (two H₂O in an oxide). Restraints kept it within 21 Å, the anions apart, and each hydrogen on an anion near its face. That potential, with D3's dispersion, laid the sheet on the film and set the stack's height. Then r²SCAN+rVV10 relaxed its atoms for up to about eight steps at Γ, and r²SCAN at one other k-point lined up the sheet and the film's middle by the potentials at their atoms. The insulator's edges are medians over 6 cells of the glass alone, which PET-MAD quenched and r²SCAN relaxed. They are from PBE0 with 1/ε∞ of exact exchange, in one snapshot of PET-MAD's zero-point and 300 K vibrations. The sheet is cut from the 2H crystal, as r²SCAN+rVV10 relaxes that. Its edges are the free sheet's in HSE06, each moved as spin–orbit coupling moves r²SCAN's. The code is our DFT code, but for the crystal, the spin–orbit shifts and the glass's ε∞, which are VASP's.", "check_against_measurements": {"summary": "This method failed its check, against 20 barriers for holes by photoemission on MoS₂ and WS₂ of one or more layers. A change of insulator was 1.31 eV off (root mean square), where 0.5 was allowed and predicting no change gives 1.28. The values were 1.0 eV off, and the worst, one each of TiO₂ and ZnO, 2.5 eV. Three changes of channel on silica were 0.95 eV off, against 0.57. Six conduction edges by internal photoemission were from 0.4 eV too low to 1.4 eV too high. These figures are from before hydrogen was tethered to the anions in the melt. The channel's gap, which the barrier for electrons subtracts, is unchecked, as are the density, the permittivity and the bonds.", "properties": {}}, "caveats": ["The barriers rest on the dipoles of the film's faces, which the potential and the assumed amount of hydrogen set, and the standard errors leave that out. The potential feels no long-range field, and nothing keeps a film unpolarised. So a stack's barriers are for the film's middle, between faces whose own can differ by 2 eV. An insulator that is grown on a sheet may meet it quite differently, and its screening of the sheet's gap isn't included.", "A stack has a gap if r²SCAN gives it over 0.3 eV at its one k-point. The others are averaged in, and the mean is unsound if they are the majority.", "By our own rule, a cell is partly crystallised if its cations' strongest Bragg peak is over half a perfect crystal's. Glassy ones have 0.15 to 0.4 of it, and some lie between.", "The hybrid's gaps of these glasses can miss those of real films by about 2 eV either way. Silica's is 9.9 eV against a measured 8.9 (Afanas'ev and Stesmans, 2000).", "The quick quench leaves defects in some films, such as molecules of water, or silicon with under four anions."], "this_stack": {"electron_barrier_ev": 1.303, "hole_barrier_ev": 1.776, "r2scan_gap_at_one_k_point_ev": 1.868}, "mean_of_all_stacks": {"electron_barrier_ev": 1.585, "hole_barrier_ev": 1.494, "percent_with_a_gap": 100.0}, "partly_crystallised": false, "strongest_bragg_peak_of_the_cations": 0.247, "closest_pair_across_without_hydrogen": {"atoms": "Se–O", "angstrom": 2.84}, "hydrogens_on_no_anion": 0, "oxygens_with_two_or_more_hydrogens": 0, "quench_ps": 14.1, "structure_from_learned_potential": {"lattice_angstrom": [[11.424, 0.0, 0.0], [-5.712, 9.894, 0.0], [0.0, 0.0, 23.583]], "sites_fractional": [["W", 0.1819, 0.6756, 0.0785], ["Se", 0.8479, 0.3417, 0.0081], ["Se", 0.8477, 0.3418, 0.1495], ["W", 0.349, 0.0086, 0.0786], ["Se", 0.0142, 0.674, 0.0079], ["Se", 0.0154, 0.675, 0.1491], ["W", 0.1839, 0.1768, 0.0793], ["Se", 0.8461, 0.8387, 0.0095], ["Se", 0.8485, 0.841, 0.1484], ["W", 0.3494, 0.509, 0.0794], ["Se", 0.0171, 0.1766, 0.0093], ["Se", 0.0161, 0.1782, 0.148], ["W", 0.5154, 0.8428, 0.0781], ["Se", 0.1824, 0.5079, 0.0085], ["Se", 0.1816, 0.5095, 0.1492], ["W", 0.5165, 0.3424, 0.0801], ["Se", 0.1817, 0.0093, 0.0086], ["Se", 0.1816, 0.0079, 0.1492], ["W", 0.6803, 0.6726, 0.0794], ["Se", 0.3513, 0.3434, 0.0099], ["Se", 0.3491, 0.3427, 0.1505], ["W", 0.8487, 0.0088, 0.0785], ["Se", 0.5153, 0.6746, 0.0083], ["Se", 0.5158, 0.6773, 0.1489], ["W", 0.6815, 0.1752, 0.0787], ["Se", 0.3481, 0.8418, 0.0075], ["Se", 0.3489, 0.842, 0.1489], ["W", 0.8475, 0.5081, 0.0788], ["Se", 0.5152, 0.1762, 0.0083], ["Se", 0.5151, 0.1737, 0.1499], ["W", 0.0151, 0.8407, 0.0785], ["Se", 0.6809, 0.5076, 0.0082], ["Se", 0.6827, 0.5086, 0.1506], ["W", 0.0148, 0.3434, 0.0786], ["Se", 0.6834, 0.0093, 0.0074], ["Se", 0.6821, 0.0087, 0.149], ["O", 0.5493, 0.434, 0.5669], ["O", 0.9124, 0.9624, 0.6353], ["O", 0.1491, 0.0888, 0.7244], ["Al", 0.7887, 0.9613, 0.2971], ["Al", 0.5285, 0.3708, 0.4967], ["O", 0.9007, 0.1172, 0.7207], ["O", 0.2669, 0.3956, 0.797], ["O", 0.0064, 0.6352, 0.5392], ["Sc", 0.1874, 0.3858, 0.421], ["Al", 0.3548, 0.6645, 0.4391], ["Al", 0.9234, 0.2393, 0.5983], ["O", 0.8948, 0.9953, 0.4592], ["O", 0.6912, 0.0854, 0.4079], ["O", 0.5322, 0.1317, 0.75], ["Al", 0.8323, 0.7809, 0.647], ["Sc", 0.5068, 0.5095, 0.3908], ["Sc", 0.9913, 0.4771, 0.4756], ["O", 0.9603, 0.983, 0.9073], ["Sc", 0.306, 0.0351, 0.7875], ["Sc", 0.7051, 0.2538, 0.5399], ["N", 0.1061, 0.0017, 0.543], ["Al", 0.5701, 0.02, 0.7928], ["N", 0.7806, 0.653, 0.873], ["O", 0.6438, 0.7872, 0.4077], ["Al", 0.0364, 0.6303, 0.3479], ["N", 0.5196, 0.3585, 0.6925], ["N", 0.3999, 0.9233, 0.8286], ["Al", 0.9908, 0.1686, 0.4774], ["O", 0.7063, 0.5692, 0.3709], ["Al", 0.0638, 0.7522, 0.6989], ["O", 0.5995, 0.9149, 0.7416], ["O", 0.785, 0.2865, 0.7074], ["Sc", 0.378, 0.595, 0.8158], ["O", 0.3121, 0.4648, 0.69], ["Al", 0.1162, 0.1055, 0.8783], ["Al", 0.8092, 0.7071, 0.3256], ["N", 0.6311, 0.8181, 0.8557], ["O", 0.4002, 0.1945, 0.5015], ["Sc", 0.6085, 0.9197, 0.4579], ["N", 0.2774, 0.8972, 0.5313], ["Sc", 0.1313, 0.0547, 0.6312], ["Sc", 0.7852, 0.5689, 0.5635], ["O", 0.3004, 0.6647, 0.7507], ["Al", 0.2436, 0.3893, 0.6225], ["Al", 0.3625, 0.3486, 0.8496], ["Al", 0.4281, 0.0679, 0.5372], ["O", 0.0031, 0.6715, 0.8241], ["O", 0.9099, 0.106, 0.3416], ["O", 0.0139, 0.3655, 0.7775], ["Al", 0.786, 0.554, 0.4349], ["Sc", 0.5324, 0.7706, 0.3324], ["O", 0.5681, 0.83, 0.6236], ["O", 0.3786, 0.6285, 0.2731], ["N", 0.9768, 0.2974, 0.4351], ["O", 0.4137, 0.318, 0.3846], ["N", 0.4079, 0.2563, 0.7999], ["O", 0.4637, 0.5151, 0.8749], ["Sc", 0.6531, 0.5716, 0.7127], ["O", 0.1679, 0.231, 0.4676], ["Al", 0.2155, 0.1077, 0.4854], ["O", 0.1923, 0.8478, 0.7463], ["Sc", 0.9008, 0.9407, 0.5448], ["O", 0.8059, 0.7001, 0.4743], ["Al", 0.0731, 0.161, 0.3088], ["O", 0.9079, 0.356, 0.5493], ["O", 0.7908, 0.4008, 0.8738], ["O", 0.4248, 0.9478, 0.6515], ["Al", 0.0802, 0.8254, 0.5524], ["N", 0.2172, 0.0238, 0.4199], ["N", 0.1956, 0.5499, 0.4777], ["O", 0.5209, 0.1943, 0.5955], ["O", 0.5789, 0.6334, 0.78], ["O", 0.7154, 0.7766, 0.2942], ["Sc", 0.8333, 0.0149, 0.8617], ["N", 0.5726, 0.0461, 0.5175], ["Al", 0.6846, 0.8182, 0.7743], ["N", 0.7373, 0.115, 0.6171], ["O", 0.1621, 0.3339, 0.3236], ["Sc", 0.3072, 0.909, 0.4292], ["Al", 0.8068, 0.8296, 0.4317], ["Al", 0.2941, 0.6217, 0.5459], ["N", 0.6265, 0.9569, 0.3009], ["Sc", 0.1981, 0.7266, 0.8115], ["O", 0.0482, 0.1625, 0.8209], ["Al", 0.2856, 0.8488, 0.6056], ["Al", 0.8283, 0.2784, 0.8692], ["Al", 0.8576, 0.2254, 0.7568], ["N", 0.0731, 0.3737, 0.6348], ["N", 0.7104, 0.4128, 0.489], ["O", 0.9078, 0.7721, 0.5791], ["O", 0.9567, 0.7034, 0.3071], ["Al", 0.1067, 0.3518, 0.8404], ["O", 0.1375, 0.8511, 0.633], ["Al", 0.567, 0.3091, 0.7615], ["O", 0.1016, 0.5388, 0.3183], ["O", 0.9518, 0.0276, 0.2583], ["Al", 0.8379, 0.463, 0.7032], ["O", 0.4483, 0.721, 0.5054], ["O", 0.9594, 0.1462, 0.55], ["Sc", 0.1491, 0.4786, 0.7155], ["O", 0.9708, 0.2793, 0.8915], ["O", 0.2319, 0.2682, 0.8981], ["Al", 0.6273, 0.6477, 0.8606], ["N", 0.8662, 0.9096, 0.7965], ["N", 0.2517, 0.6759, 0.6141], ["Sc", 0.5464, 0.6263, 0.5515], ["Al", 0.462, 0.3121, 0.6198], ["N", 0.7454, 0.1349, 0.82], ["Sc", 0.0915, 0.9066, 0.3549], ["O", 0.6808, 0.6414, 0.6175], ["N", 0.4369, 0.0676, 0.3495], ["N", 0.175, 0.9875, 0.8551], ["Sc", 0.9505, 0.8212, 0.8519], ["Sc", 0.3178, 0.2991, 0.7243], ["Al", 0.6254, 0.9616, 0.5718], ["N", 0.3551, 0.5614, 0.3794], ["O", 0.0256, 0.574, 0.6969], ["Al", 0.3324, 0.1502, 0.3661], ["O", 0.4322, 0.8296, 0.4085], ["Sc", 0.0283, 0.528, 0.6075], ["Al", 0.9976, 0.0593, 0.7593], ["O", 0.3509, 0.5125, 0.5727], ["N", 0.7362, 0.4732, 0.7631], ["O", 0.8947, 0.7104, 0.6965], ["O", 0.1685, 0.7858, 0.3757], ["O", 0.7627, 0.2508, 0.3323], ["Al", 0.6041, 0.079, 0.3426], ["O", 0.7186, 0.789, 0.7012], ["Sc", 0.4189, 0.7727, 0.679], ["N", 0.279, 0.248, 0.6273], ["Al", 0.8257, 0.5423, 0.8343], ["O", 0.8181, 0.472, 0.6271], ["O", 0.1864, 0.0982, 0.317], ["O", 0.9333, 0.5554, 0.4098], ["N", 0.2058, 0.5568, 0.8578], ["Sc", 0.7502, 0.9711, 0.6732], ["Sc", 0.5934, 0.1445, 0.6665], ["O", 0.6961, 0.8786, 0.5303], ["Al", 0.854, 0.2008, 0.3819], ["Al", 0.2374, 0.5133, 0.3155], ["O", 0.9025, 0.8494, 0.3715], ["O", 0.5102, 0.5087, 0.4733], ["H", 0.7977, 0.2961, 0.2968], ["H", 0.3861, 0.9992, 0.3177], ["H", 0.3821, 0.6436, 0.2326], ["H", 0.9689, 0.9832, 0.2271], ["H", 0.5563, 0.8303, 0.8733], ["H", 0.2252, 0.9782, 0.8893], ["H", 0.4096, 0.938, 0.8716], ["H", 0.1868, 0.5642, 0.8995]]}, "structure_after_r2scan": {"lattice_angstrom": [[11.424, 0.0, 0.0], [-5.712, 9.894, 0.0], [0.0, 0.0, 23.583]], "sites_fractional": [["W", 0.2307, 0.6732, 0.078], ["Se", 0.8961, 0.3417, 0.0087], ["Se", 0.8969, 0.3398, 0.1501], ["W", 0.3978, 0.0069, 0.0787], ["Se", 0.0628, 0.6726, 0.0076], ["Se", 0.0658, 0.6737, 0.1499], ["W", 0.2327, 0.1749, 0.0785], ["Se", 0.8956, 0.8365, 0.0095], ["Se", 0.8985, 0.8388, 0.1497], ["W", 0.3981, 0.5067, 0.0785], ["Se", 0.0641, 0.1741, 0.0088], ["Se", 0.0673, 0.1771, 0.1483], ["W", 0.5648, 0.8399, 0.0782], ["Se", 0.2311, 0.5057, 0.0072], ["Se", 0.2301, 0.5063, 0.1486], ["W", 0.5655, 0.3406, 0.0798], ["Se", 0.2308, 0.0071, 0.008], ["Se", 0.2316, 0.0075, 0.1497], ["W", 0.7295, 0.671, 0.08], ["Se", 0.4004, 0.3408, 0.0082], ["Se", 0.398, 0.3409, 0.1501], ["W", 0.8984, 0.0066, 0.0789], ["Se", 0.5655, 0.6727, 0.0078], ["Se", 0.5628, 0.6735, 0.1499], ["W", 0.7306, 0.1732, 0.0791], ["Se", 0.3979, 0.8403, 0.0073], ["Se", 0.3978, 0.8396, 0.149], ["W", 0.8965, 0.5075, 0.0797], ["Se", 0.5647, 0.1743, 0.0081], ["Se", 0.564, 0.1721, 0.1502], ["W", 0.065, 0.8395, 0.0791], ["Se", 0.7304, 0.5067, 0.0081], ["Se", 0.7307, 0.5062, 0.1514], ["W", 0.0634, 0.3411, 0.0783], ["Se", 0.7331, 0.0076, 0.0074], ["Se", 0.7308, 0.0058, 0.1492], ["O", 0.5389, 0.4361, 0.5664], ["O", 0.9002, 0.9618, 0.6352], ["O", 0.1396, 0.0886, 0.7237], ["Al", 0.7758, 0.9635, 0.2967], ["Al", 0.5144, 0.3703, 0.4965], ["O", 0.8915, 0.1172, 0.7204], ["O", 0.2592, 0.3945, 0.7997], ["O", 0.9942, 0.6355, 0.539], ["Sc", 0.174, 0.3855, 0.421], ["Al", 0.3427, 0.6646, 0.4393], ["Al", 0.9108, 0.2396, 0.598], ["O", 0.8779, 0.9929, 0.4594], ["O", 0.6767, 0.0869, 0.4076], ["O", 0.5211, 0.1309, 0.7493], ["Al", 0.8205, 0.7809, 0.647], ["Sc", 0.4947, 0.5115, 0.3912], ["Sc", 0.9789, 0.4776, 0.4756], ["O", 0.9531, 0.9834, 0.9064], ["Sc", 0.2978, 0.0354, 0.787], ["Sc", 0.6925, 0.2519, 0.5377], ["N", 0.0916, 0.0009, 0.5426], ["Al", 0.5605, 0.0212, 0.7928], ["N", 0.7708, 0.6526, 0.8727], ["O", 0.6279, 0.7834, 0.408], ["Al", 0.0226, 0.6308, 0.3481], ["N", 0.5114, 0.3588, 0.6923], ["N", 0.391, 0.9239, 0.8285], ["Al", 0.9759, 0.1667, 0.4769], ["O", 0.6937, 0.5701, 0.3707], ["Al", 0.0519, 0.7523, 0.6991], ["O", 0.5884, 0.9154, 0.7414], ["O", 0.7751, 0.2866, 0.7064], ["Sc", 0.3671, 0.594, 0.8164], ["O", 0.2971, 0.4603, 0.6912], ["Al", 0.111, 0.104, 0.878], ["Al", 0.7968, 0.7088, 0.3254], ["N", 0.6245, 0.821, 0.8559], ["O", 0.3866, 0.194, 0.5014], ["Sc", 0.5958, 0.92, 0.4577], ["N", 0.2641, 0.8975, 0.5317], ["Sc", 0.1201, 0.0549, 0.6306], ["Sc", 0.7704, 0.5687, 0.5635], ["O", 0.29, 0.6646, 0.7511], ["Al", 0.2325, 0.3887, 0.6227], ["Al", 0.3563, 0.3488, 0.8517], ["Al", 0.4153, 0.0681, 0.5375], ["O", 0.9926, 0.6719, 0.8228], ["O", 0.8965, 0.1059, 0.3426], ["O", 0.005, 0.3648, 0.776], ["Al", 0.772, 0.5529, 0.4347], ["Sc", 0.5186, 0.7737, 0.3319], ["O", 0.5552, 0.8301, 0.6247], ["O", 0.3624, 0.636, 0.2734], ["N", 0.9628, 0.2976, 0.4355], ["O", 0.3993, 0.3191, 0.3856], ["N", 0.3991, 0.2566, 0.8001], ["O", 0.4543, 0.5175, 0.876], ["Sc", 0.6458, 0.5738, 0.7142], ["O", 0.1527, 0.2291, 0.467], ["Al", 0.2023, 0.1077, 0.4853], ["O", 0.1844, 0.8473, 0.745], ["Sc", 0.8864, 0.9395, 0.545], ["O", 0.7903, 0.6976, 0.4749], ["Al", 0.0585, 0.1617, 0.3089], ["O", 0.8943, 0.3568, 0.5491], ["O", 0.7898, 0.4048, 0.8763], ["O", 0.4133, 0.9509, 0.6506], ["Al", 0.067, 0.8251, 0.5523], ["N", 0.2045, 0.0242, 0.4196], ["N", 0.1833, 0.5494, 0.4781], ["O", 0.5109, 0.1967, 0.5944], ["O", 0.5684, 0.6341, 0.7805], ["O", 0.7045, 0.7799, 0.2945], ["Sc", 0.8275, 0.0187, 0.8619], ["N", 0.5585, 0.0437, 0.5175], ["Al", 0.674, 0.8194, 0.7748], ["N", 0.7248, 0.1142, 0.6163], ["O", 0.149, 0.3347, 0.3232], ["Sc", 0.2938, 0.9095, 0.4293], ["Al", 0.7911, 0.8267, 0.432], ["Al", 0.2819, 0.6218, 0.5467], ["N", 0.614, 0.9596, 0.3012], ["Sc", 0.1878, 0.7283, 0.8117], ["O", 0.0451, 0.1635, 0.8207], ["Al", 0.2723, 0.8485, 0.6058], ["Al", 0.8224, 0.2799, 0.8681], ["Al", 0.8478, 0.2258, 0.7555], ["N", 0.0618, 0.3748, 0.6338], ["N", 0.6956, 0.4101, 0.4878], ["O", 0.8952, 0.7712, 0.5793], ["O", 0.9435, 0.7038, 0.3068], ["Al", 0.0966, 0.3519, 0.8384], ["O", 0.1243, 0.8509, 0.6329], ["Al", 0.5569, 0.3088, 0.7613], ["O", 0.0882, 0.5384, 0.3201], ["O", 0.9369, 0.0328, 0.2574], ["Al", 0.8267, 0.4625, 0.7033], ["O", 0.4351, 0.7217, 0.5056], ["O", 0.945, 0.1456, 0.5495], ["Sc", 0.1381, 0.4821, 0.7139], ["O", 0.9613, 0.2727, 0.8901], ["O", 0.2328, 0.2597, 0.9016], ["Al", 0.6181, 0.6497, 0.8619], ["N", 0.8569, 0.9107, 0.796], ["N", 0.2392, 0.6759, 0.6154], ["Sc", 0.5352, 0.6286, 0.5512], ["Al", 0.4533, 0.315, 0.6195], ["N", 0.7364, 0.1366, 0.8193], ["Sc", 0.0783, 0.9064, 0.3541], ["O", 0.6684, 0.6432, 0.6173], ["N", 0.4233, 0.0697, 0.3489], ["N", 0.1641, 0.9815, 0.8538], ["Sc", 0.939, 0.8215, 0.851], ["Sc", 0.3076, 0.2983, 0.7251], ["Al", 0.611, 0.9594, 0.5721], ["N", 0.3422, 0.5614, 0.3794], ["O", 0.0134, 0.5744, 0.697], ["Al", 0.3186, 0.1519, 0.3656], ["O", 0.4193, 0.8297, 0.4085], ["Sc", 0.015, 0.5289, 0.6072], ["Al", 0.9892, 0.0602, 0.7591], ["O", 0.3403, 0.5146, 0.5739], ["N", 0.7263, 0.4716, 0.764], ["O", 0.8824, 0.7099, 0.6966], ["O", 0.1546, 0.786, 0.3761], ["O", 0.7507, 0.2531, 0.3319], ["Al", 0.5913, 0.0829, 0.342], ["O", 0.7078, 0.7896, 0.7016], ["Sc", 0.4079, 0.7775, 0.6804], ["N", 0.2693, 0.2481, 0.6264], ["Al", 0.8168, 0.5418, 0.8351], ["O", 0.8065, 0.4737, 0.6274], ["O", 0.1711, 0.0985, 0.3173], ["O", 0.9207, 0.5568, 0.4102], ["N", 0.1911, 0.5549, 0.8567], ["Sc", 0.739, 0.9712, 0.6733], ["Sc", 0.5828, 0.1469, 0.6655], ["O", 0.681, 0.8755, 0.5309], ["Al", 0.8403, 0.2021, 0.3816], ["Al", 0.2246, 0.5142, 0.316], ["O", 0.8897, 0.848, 0.3726], ["O", 0.4957, 0.5084, 0.4736], ["H", 0.7867, 0.302, 0.2971], ["H", 0.3726, 0.0008, 0.3172], ["H", 0.3523, 0.6635, 0.236], ["H", 0.9544, 0.9885, 0.2264], ["H", 0.5514, 0.8342, 0.8745], ["H", 0.2131, 0.9725, 0.8884], ["H", 0.3991, 0.9386, 0.8714], ["H", 0.1668, 0.5611, 0.8979]]}, "definitions": "The barrier for holes is the channel's valence edge less the insulator's, and that for electrons is the insulator's conduction edge less the channel's. By our own rule, the glass's valence edge passes over one filled level for every 20 anions, which in oxides usually puts it 0.2 to 0.7 eV under the highest, and with nitrogen can put it further. Its conduction edge passes over up to as many empty levels that are spread over fewer than ten atoms.", "run_times": ["r²SCAN and HSE06 on the channel in our DFT code, 2 runs (3 to 12 atoms): 24 to 45 s each on 16 vCPUs (AMD EPYC, Intel Xeon).", "melt, quench and vibrations of the glass with PET-MAD, 6 runs (120 atoms): 2,406 to 2,623 s each on 4 vCPUs (AMD EPYC).", "r²SCAN relaxation of the glass in our DFT code, 6 runs (120 atoms): 150 to 354 s each on 16 vCPUs (AMD EPYC).", "levels of the glass in our DFT code, once with HSE06 and twice with dielectric-dependent PBE0, 6 runs (120 atoms): 215 to 368 s each on 16 vCPUs (AMD EPYC, Intel Xeon).", "melt and quench of the film with PET-MAD, 16 runs (150 atoms): 1,250 to 2,654 s each on 4 vCPUs (AMD EPYC, Intel Xeon).", "relaxation of the sheet on the film with PET-MAD and D3, 16 runs (186 atoms): 527 to 788 s each on 4 vCPUs (AMD EPYC).", "r²SCAN+rVV10 relaxation of the stack in our DFT code, 16 runs (186 atoms): 102 to 157 s each on 16 vCPUs (AMD EPYC)."]}